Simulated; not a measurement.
{"formula": "Zr2CuAs4", "space_group": "P-4m2", "property": "orbital make-up of the electronic states", "method": {"name": "r²SCAN, with Löwdin's projections of the states", "program": "our DFT code", "known_error": "In our tests on 61 crystals, our DFT code and VASP agreed within 0.05 eV on a centre and 1 point on a share nine times in ten, but another choice of orbitals often changes a share by 10 to 60% of itself, and typically moves a centre by 0.1 eV, or by 0.3 for an early metal's d and 0.7 for a metal's p."}, "notes": ["Our DFT code projects the states on free atoms' orbitals, made orthogonal by Löwdin's method, and our own script averages over energy, so counts and shares are approximate.", "A shell's centre is the mean energy of the middle 80% of its filled states, over all its element's atoms, and its marks are the means around their 10% and 90% points. Its count includes its share of the bonds, so a formally empty shell has one too.", "Energies are from the Fermi level, and states are counted down to −12 eV, or −17 for Zr 4d, As 4s and As 4p. A shell may have gaps between its marks, so its centre is a mean and needn't be a level. Weight in a distant band can pull a mark far out, and the centre too.", "Densities of states are of both spins, and are converged to about 5%, except beside narrow peaks and in dips. Those at the Fermi level are averaged over about 0.1 eV, so beside a steep edge they take in its tail.", "The rest of the states lies in shells that aren't named, such as most elements' outer s, or in no orbital, as between the atoms. Most metals' empty p shells aren't projected on, so their neighbours' counts and shares take in part of that weight."], "structure": {"cell": {"a": 3.758, "c": 9.193}, "sites": [["Zr", "2g", 0, 0.5, 0.2673], ["Cu", "1a", 0, 0, 0], ["As", "1c", 0.5, 0.5, 0.5], ["As", "1d", 0, 0, 0.5], ["As", "2g", 0, 0.5, 0.8388]], "relaxed_in": "r²SCAN", "starting_structure": "a calculated one from the Alexandria database"}, "values": {"filled_shells": {"Zr 4d": {"electrons_per_atom": 3.0, "centre_eV": -3.26, "lower_mark_eV": null, "upper_mark_eV": -1.1}, "Cu 3d": {"electrons_per_atom": 9.7, "centre_eV": -3.63, "lower_mark_eV": -4.7, "upper_mark_eV": -2.2}, "As 4s": {"electrons_per_atom": 1.6, "centre_eV": -11.56, "lower_mark_eV": -13.9, "upper_mark_eV": -6.4}, "As 4p": {"electrons_per_atom": 3.7, "centre_eV": -3.88, "lower_mark_eV": -7.2, "upper_mark_eV": -1.3}}, "states_at_the_fermi_level_per_eV_per_atom": 0.2, "mean_states_per_eV_per_atom_in_ranges_from_the_fermi_level": {"−1.5 to 0 eV": 0.3, "−0.3 to 0 eV": 0.19, "0 to 0.3 eV": 0.24, "0 to 1.5 eV": 0.43}, "shares_at_the_fermi_level_percent": {"As 4p": 44, "Zr 4d": 40, "As 4s": 7, "Cu 3d": 4, "the rest": 5}, "states_at_the_fermi_level_per_eV_per_atom_of_its_element": {"Zr 4d": 0.28, "Cu 3d": 0.062, "As 4s": 0.023, "As 4p": 0.16}}, "ground_state": {"method": "r²SCAN", "program": "our DFT code", "energy_above_hull_meV_per_atom": 23, "magnetic_order": "none"}, "notes_on_the_results": {"notes": ["Part of Zr 4d lies far down, among the s bands, which pull its lower mark down to −8.8 eV, so that isn't given as a value.", "Within 1.5 eV of the Fermi level the density of states, per eV and atom and averaged over about 0.1 eV, is highest (0.81) at the upper end of that range. Within 1.5 eV of the Fermi level it is lowest (0.17) at −0.25 eV."]}, "run_times": {"this_property": ["Our DFT code, r²SCAN single point with density of states (7 atoms, 400 k-points, 2,268-point k-mesh for the density of states): 71 s on 4 vCPUs (AMD EPYC)."]}}